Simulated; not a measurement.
{"formula": "MnC4N6", "space_group": "P4_2/mnm", "property": "Raman spectrum", "method": {"name": "harmonic modes at Γ, from force constants by displacements in r²SCAN, and Raman tensors by perturbation theory in PBEsol, with Placzek's formula for a powder's areas at 532 nm and 300 K, off resonance", "program": "The DFT code, with our own scripts for the modes, their symmetries and their areas", "known_error": "In our tests on 11 magnets with a gap, ten of them with a U, half of 62 measured Raman lines were met within 1.2%, and nine in ten within 3.8%."}, "notes": ["Strongest means of largest area. Widths aren't calculated, and a narrow line may stand taller.", "At third order the DFT code takes a magnet only in a GGA without a U, whose gap is usually far too narrow, and the response may then be several times too large. So the lines' areas, the permittivity and any longitudinal frequency are unsettled, and nothing that rests on them counts as a value.", "Only a few kinds of bond are examined in naming a mode's motion, so it may also stretch others.", "Scattering by magnons is left out.", "The remaining notes are on the crystal's structure and ground state.", "r²SCAN can choose the wrong magnetic order, or give one to a crystal that really has none."], "caution": "Some of these results are doubtful; see the notes after them.", "structure": {"cell": {"a": 6.953, "c": 7.541}, "sites": [["Mn", "2a", 0, 0, 0], ["C", "8j", 0.302, 0.302, 0.1504], ["N", "4f", 0.2372, 0.2372, 0], ["N", "8j", 0.3494, 0.3494, 0.2918]], "relaxed_in": "r²SCAN", "starting_structure": "a calculated one from the Materials Cloud three-dimensional crystals database, as copied in the data set Massive Atomic Diversity"}, "values": {"lines_allowed_by_symmetry": 20, "strongest_line_cm-1": null, "strongest_line_percent_of_area": null, "strongest_line_efficiency_1e-9_per_cm_per_sr": null, "total_efficiency_1e-9_per_cm_per_sr": null, "lines": [{"frequency_cm-1": 22, "symmetry": "B1g", "area_percent_of_strongest": null, "kinetic_energy_and_motion": "N 62%, C 38%; shifts C₂N₃ groups"}, {"frequency_cm-1": 45, "symmetry": "Eg", "area_percent_of_strongest": null, "kinetic_energy_and_motion": "N 75%, C 25%"}, {"frequency_cm-1": 114, "symmetry": "Eg", "area_percent_of_strongest": null, "kinetic_energy_and_motion": "N 81%, C 19%; turns C₂N₃ groups"}, {"frequency_cm-1": 176, "symmetry": "B1g", "area_percent_of_strongest": null, "kinetic_energy_and_motion": "N 100%; turns C₂N₃ groups"}, {"frequency_cm-1": 188, "symmetry": "A1g", "area_percent_of_strongest": null, "kinetic_energy_and_motion": "N 55%, C 45%; shifts C₂N₃ groups"}, {"frequency_cm-1": 198, "symmetry": "Eg", "area_percent_of_strongest": null, "kinetic_energy_and_motion": "N 73%, C 27%"}, {"frequency_cm-1": 239, "symmetry": "B2g", "area_percent_of_strongest": null, "kinetic_energy_and_motion": "N 63%, C 37%; shifts C₂N₃ groups"}, {"frequency_cm-1": 252, "symmetry": "A1g", "area_percent_of_strongest": null, "kinetic_energy_and_motion": "N 97%; bends C₂N₃ groups"}, {"frequency_cm-1": 260, "symmetry": "B2g", "area_percent_of_strongest": null, "kinetic_energy_and_motion": "N 86%; bends C₂N₃ groups"}, {"frequency_cm-1": 506, "symmetry": "Eg", "area_percent_of_strongest": null, "kinetic_energy_and_motion": "C 82%, N 18%; bends C₂N₃ groups"}, {"frequency_cm-1": 525, "symmetry": "B1g", "area_percent_of_strongest": null, "kinetic_energy_and_motion": "C 62%, N 38%; bends C₂N₃ groups"}, {"frequency_cm-1": 527, "symmetry": "Eg", "area_percent_of_strongest": null, "kinetic_energy_and_motion": "C 81%, N 19%; bends C₂N₃ groups"}, {"frequency_cm-1": 684, "symmetry": "A1g", "area_percent_of_strongest": null, "kinetic_energy_and_motion": "C 69%, N 31%; bends C₂N₃ groups"}, {"frequency_cm-1": 687, "symmetry": "B2g", "area_percent_of_strongest": null, "kinetic_energy_and_motion": "C 67%, N 33%; bends C₂N₃ groups"}, {"frequency_cm-1": 979, "symmetry": "B2g", "area_percent_of_strongest": null, "kinetic_energy_and_motion": "N 84%, C 16%; stretches C–N symmetrically"}, {"frequency_cm-1": 986, "symmetry": "A1g", "area_percent_of_strongest": null, "kinetic_energy_and_motion": "N 83%, C 17%; stretches C–N symmetrically"}, {"frequency_cm-1": 1385, "symmetry": "Eg", "area_percent_of_strongest": null, "kinetic_energy_and_motion": "N 98%; stretches C–N antisymmetrically"}, {"frequency_cm-1": 2243, "symmetry": "Eg", "area_percent_of_strongest": null, "kinetic_energy_and_motion": "C 64%, N 36%; stretches C–N"}, {"frequency_cm-1": 2305, "symmetry": "A1g", "area_percent_of_strongest": null, "kinetic_energy_and_motion": "C 66%, N 34%; stretches C–N"}, {"frequency_cm-1": 2327, "symmetry": "B2g", "area_percent_of_strongest": null, "kinetic_energy_and_motion": "C 66%, N 34%; stretches C–N"}], "optical_modes_by_where_symmetry_allows_them": {"Raman": "5A1g + 3B1g + 5B2g + 7Eg", "infrared": "5A2u + 9Eu", "neither Raman nor infrared": "2A1u + 3A2g + 6B1u + 2B2u"}, "mean_electronic_permittivity_in_PBEsol": null}, "ground_state": {"method": "r²SCAN", "program": "dft", "energy_above_hull_meV_per_atom": 301, "magnetic_order": "antiferromagnetic"}, "notes_on_the_results": {"notes": ["Its lines under 50 cm⁻¹ aren't counted among the strongest, in the shares or in the efficiencies. They lie close to the laser's own line, and their areas go nearly as the inverse square of an unsure frequency. As calculated, and in percent of the strongest line above 50 cm⁻¹, those areas are under 1 at 22 and 15 at 45 cm⁻¹.", "By the unsettled areas, the line of largest area above 50 cm⁻¹, at 2305 cm⁻¹ and of symmetry A1g, has an efficiency of 913 × 10⁻⁹ per cm and steradian, and 23% of the area of all the lines above 50 cm⁻¹. Together, they have 3937 × 10⁻⁹ per cm and steradian.", "In the vibration at 2305 cm⁻¹, with the largest move of an atom taken as 0.1 Å, the first-order changes of length include −0.11 to +0.17 Å for C–N (1.16 to 1.30 Å long, and changing most at 1.16) and −0.06 to +0.01 Å for Mn–N (2.16 to 2.33 Å long, and changing most at 2.16).", "For the three strongest lines above 50 cm⁻¹ by the unsettled areas, the sites with at least 15% of the kinetic energy are: C (66%) and N2 (33%) in the A1g line at 2305 cm⁻¹; C (64%) and N2 (30%) in the Eg line at 2243 cm⁻¹; N2 (52%), C (27%) and N1 (22%) in the Eg line at 198 cm⁻¹. An element's sites are numbered in the structure's order.", "With a least direct gap of only 1.68 eV in PBEsol, the Raman strengths are rough, and in our test a gap of 1.2 eV gave ZnO the wrong strongest line. They grow fast as a gap narrows, so any error in the gap shows in them, and a laser of 2.33 eV that is near the real gap, or above it, gives other strengths, by resonance.", "In its harmonic spectrum, by frozen waves, a mode at Γ or on the zone's boundary is too soft, beside the calculation's noise, to be sure of its frequency or that it's real.", "The remaining notes are on the crystal's structure and ground state.", "Without a U, the gap in r²SCAN of a compound with moments on an open d shell can be several times too narrow."]}, "run_times": {"this_property": ["r²SCAN finite-difference Γ-point phonons with their ground state (22 atoms, 48 k-points, spin-polarised): 5.0 min on 16 vCPUs (Intel Xeon).", "PBEsol single point (22 atoms, 36 k-points, spin-polarised): 17 s on 4 vCPUs (Intel Xeon).", "PBEsol single point (22 atoms, 108 k-points, spin-polarised): 9 s on 16 vCPUs (Intel Xeon).", "PBEsol DFPT Raman tensors and χ⁽²⁾ with their ground state (22 atoms, 48 k-points, 4×4×4 k-mesh for the field's response in a reduced basis, spin-polarised): 12 min on 16 vCPUs (Intel Xeon).", "PBEsol single point with band energies, 2 runs (22 atoms, 108 k-points, spin-polarised): 18 s (bands at 64 k-points) and 21 s (bands at 51 k-points) on 16 vCPUs (Intel Xeon).", "Together these used 4.7 vCPU-hours."]}}